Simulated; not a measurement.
{"formula": "Zr3Au4Sn4", "space_group": "I-42m", "property": "refractive index and optical absorption", "method": {"name": "r²SCAN by independent particles, moved to HSE06's gap, without excitons, local fields, phonons or spin–orbit coupling", "program": "dft", "known_error": "In our tests on 54 crystals with direct gaps over 1.2 eV, it missed the refractive index measured below the gap by 3% on average, while Abbe numbers were about a quarter too high, and absorption near the edge was often only half the measured."}, "notes": ["If p, d or f levels of Au form a band edge, spin–orbit coupling mixes them, which can brighten a weak or forbidden transition, though not one that parity forbids, and can shrink the spread between polarisations.", "Coordinates of k are in the reciprocal axes of the conventional cell.", "The remaining notes are on the crystal's structure and ground state.", "In an intermetallic compound, boride, carbide or silicide of a transition metal, the gap in r²SCAN can be too wide as well as too narrow."], "caution": "Some of these results are doubtful; see the notes after them.", "structure": {"cell": {"a": 6.448, "c": 12.866}, "sites": [["Zr", "2a", 0, 0, 0], ["Zr", "4d", 0, 0.5, 0.25], ["Au", "8i", 0.2394, 0.2394, 0.1274], ["Sn", "4c", 0, 0.5, 0], ["Sn", "4e", 0, 0, 0.2651]], "relaxed_in": "r²SCAN", "starting_structure": "a calculated one from the Open Quantum Materials Database"}, "values": {"refractive_index_at_long_wavelengths": 4.4, "electronic_permittivity": 19.4, "refractive_index_at_589_nm": 4.87, "refractive_index_at_589_nm_by_polarisation": {"across c": 5.07, "along c": 4.47}, "birefringence_at_long_wavelengths": 0.033, "birefringence_at_589_nm": 0.604, "abbe_number": null, "onset_of_direct_absorption_at_1_per_μm_eV": 1.19, "onset_above_band_gap_eV": 0.6, "onset_of_direct_absorption_at_10_per_μm_eV": 1.49, "direct_absorption_at_589_nm_per_μm": 63, "efficiency_of_an_ideal_solar_cell_0.5_μm_thick_by_direct_absorption_percent": 11.4}, "ground_state": {"method": "r²SCAN", "program": "dft", "energy_above_hull_meV_per_atom": 0, "magnetic_order": "none"}, "notes_on_the_results": {"notes": ["Every transition is moved up by 0.13 eV, which makes the least direct gap 1.16 eV, as in HSE06. The band gap in HSE06 is 0.59 eV, and without phonons nothing is absorbed between the two.", "The transition across r²SCAN's least direct gap, at the zone-boundary point k = (0, 0, 1), is weak: its Kane energy 2|p|²/m is 0.66 eV, as a mean over polarisations (0.00 across c and 2.0 along c). Several states lie at each end, and the Kane energy is summed over those at one end. The first transition at that point whose mean Kane energy is 1 eV or more lies 0.27 eV higher.", "Some polarisation reaches 1 per μm at 1.16 eV, and at 1.26 eV all of them do, a spread of 0.10 eV. By axis, it is first reached at 1.26 eV across c and 1.16 eV along c.", "Up to 8 eV, the mean ε₂, smoothed by 0.1 eV, has a peak of 33 at 2.0 eV.", "Light of 589 nm lies above the direct gap, so the index there is the real part of a complex one, which we haven't tested and which can change fast with the wavelength. The mean index doesn't rise from 656 nm to 486, where it is 6.10 and 4.16, so it has no Abbe number.", "Sunlight (AM1.5G) offers 62.9 mA/cm² above the band gap of 0.59 eV, of which a film 500 nm thick on a mirror, with no reflection at its front, absorbs 40.4 by direct transitions. With only the radiative loss of a perfect absorber with that gap, a film's efficiency would be 11.4%. With so indirect a gap a real film also absorbs with a phonon's help, as silicon does, and could be far more efficient.", "Spin–orbit coupling, which is left out, narrows the least direct gap by 0.08 eV, and may move the onsets by as much.", "The onsets share the error of HSE06's gap. In our tests on 27 semiconductors to which it gave under 1 eV, HSE06 missed the measured gap by 0.2 eV on average."]}, "run_times": {"this_property": ["HSE06 single point with band energies (11 atoms, 75 k-points, bands at 6 k-points): 39 s on 16 vCPUs (AMD EPYC).", "r²SCAN single point with independent-particle optics (11 atoms, 147 k-points, 149 bands, k·p interpolation between the k-points): 90 s on 4 vCPUs (Intel Xeon).", "r²SCAN single point with independent-particle optics (11 atoms, 147 k-points, 1 k-point for the optics, 32 empty bands): 40 s on 4 vCPUs (Intel Xeon).", "Together these used 19 vCPU-minutes."]}}